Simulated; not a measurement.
{"formula": "Zr4ZnGa", "space_group": "I422", "property": "optical response and colour of a metal", "method": {"name": "r²SCAN", "program": "dft", "known_error": "In our tests on 21 metals, its reflectance near 633 nm missed the measured one by 4 percentage points in the median, but by 19 to 28 in copper, TiN and AuAl₂, and in an earlier test by 38 in VN."}, "notes": ["The spectrum is that of independent particles, without local fields or spin–orbit coupling. The free electrons' damping isn't calculated, but taken as 0.1 eV. The transitions between bands are smeared by 0.1 eV, and their lifetimes, which would smooth peaks and dips, are left out.", "A reflectance is a flat surface's at normal incidence, and the colour is that of its mirror reflection in daylight. They and ε are means over polarisations. The film is free-standing and has that mean ε, and the sunlight is AM1.5G. The sphere is far smaller than the wavelength, and a value for a range is a mean over photon energy. The dip is the lowest clear local minimum from 390 to 750 nm, and its place is only rough.", "The lowest plasmon is taken as the first energy at which ε₁ rises through zero with an ε₂ under 2, or under 5 if that zero is sharp. The strongest peak of energy loss can lie far higher. Over 8 eV ε₁ often grazes zero, so the plasmon can be many eV wide, and another zero could have counted. Its energy hasn't been tested against measurement."], "values": {"unscreened_plasma_energy_of_free_electrons_eV": 3.08, "least_unscreened_plasma_energy_over_polarisations_eV": 2.37, "polarisation_of_plasmon_and_onset": "along c", "lowest_plasmon_eV": 16.65, "interband_onset_eV": null, "reflectance_percent": {"450 nm": 59, "550 nm": 58, "633 nm": 56, "650 nm": 56}, "permittivity_at_633_nm": {"ε1": -1.4, "ε2": 23}, "dip_in_reflectance": {"wavelength_nm": 620, "reflectance_percent": 56}, "interband_ε2": {"0.5 eV": 114, "0.75 eV": 63, "1 eV": 38, "1.25 eV": 35, "1.5 eV": 26, "2 eV": 23, "3 eV": 12, "5 eV": 7.4}, "plasmonic_quality_−ε1/ε2_at_633_nm": 0.06, "colour_CIELAB": {"L*": 81, "a*": -3, "b*": -1, "C*": 3}, "sunlight_absorbed_by_an_opaque_piece_percent": 38, "daylight_through_a_10_nm_film_percent": 19, "width_of_hyperbolic_range_eV": 0.0, "absorption_of_a_small_sphere_in_water_um2_per_um3": {"400 to 700 nm": 14, "700 to 1350 nm": 4.8}, "mean_interband_ε2_from_800_to_2500_nm": 50}, "structure": {"cell": {"a": 6.923, "c": 5.042}, "sites": [["Zr", "8j", 0.1525, 0.6525, 0.25], ["Zn", "2a", 0, 0, 0], ["Ga", "2b", 0, 0, 0.5]], "relaxed_in": "r²SCAN", "starting_structure": "a calculated one from the Alexandria database"}, "ground_state": {"method": "r²SCAN", "program": "dft", "energy_above_hull_meV_per_atom": 17, "magnetic_order": "none"}, "notes_on_the_results": {"notes": ["The free electrons' plasma energy is 3.08 eV (2.4 across c and 4.1 along c). The plasmon is given for light polarised along c, where the crystal conducts best. With the transitions between bands, the lowest plasmon lies at 16.65 eV, where that polarisation's ε₁ rises through zero and ε₂, with the free electrons' part, is 0.32.", "For light polarised along c, the ε₂ of the transitions between bands is already over 1 at 0.3 eV, the lowest energy that is looked at, so no onset is given. A clear window, in which it stays under 1 just above the plasmon, is looked for only where the plasmon lies under 5 eV.", "At 633 nm, by axis, ε is 2.0 + 20i across c and −8.2 + 30i along c. Depending on the polarisation, it reflects 52% across c and 65% along c, a contrast of 14 points by the unrounded values.", "The absorption of a small sphere of it in water has no strong, clear peak between 0.5 and 5 eV, but rises to 58 μm² per μm³ by 5 eV. The sphere's plasmon needs ε₁ near −3.5 and a small ε₂.", "From 1.82 eV to 2.31 eV, ε₁ is negative for one polarisation and positive for another, and that is the widest of several such stretches. But to count as hyperbolic it has to be larger in size than ε₂ in both, and no such range is 0.05 eV wide. Within that stretch it comes nearest at 2.12 eV, where ε is 2.6 + 21i across c and −8.4 + 27i along c."]}, "run_times": {"this_property": ["r²SCAN single point with independent-particle optics (6 atoms, 500 k-points, 56 empty bands, k·p interpolation between the k-points): 11 min on 4 vCPUs (AMD EPYC)."]}}